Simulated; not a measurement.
{"formula": "SrZn4", "space_group": "I4/mmm", "property": "plasma frequency and Fermi velocity", "method": {"name": "r²SCAN", "program": "The DFT code and BoltzTraP2 26.3.1", "known_error": "In our tests on 28 metals, its plasma frequencies missed the measured ones by 13% in the median and were mostly too high, most of all in the magnets Fe and FeSn, at 1.7 and 2.6 times the measured."}, "notes": ["BoltzTraP2 interpolated the bands from 444 irreducible k-points. The sums over the Fermi surface are at 300 K, without spin–orbit coupling. The plasma frequency is Drude's, unscreened. All electrons are taken to have one mean free path λ, which isn't calculated. Correlations that make electrons heavier are left out."], "values": {"plasma_frequency_eV": 6.08, "rms_fermi_velocity_1e5_m_per_s": 7.79, "resistivity_times_mean_free_path_1e-16_ohm_m2": 11.0, "lowest_plasma_frequency_eV": 5.69, "highest_plasma_frequency_eV": 6.27, "resistivity_times_mean_free_path_along_best_axis_1e-16_ohm_m2": 9.95, "resistivity_times_mean_free_path_along_worst_axis_1e-16_ohm_m2": 13.9}, "structure": {"cell": {"a": 4.36, "c": 10.539}, "sites": [["Sr", "2a", 0, 0, 0], ["Zn", "4d", 0, 0.5, 0.25], ["Zn", "4e", 0, 0, 0.3769]], "relaxed_in": "r²SCAN", "starting_structure": "a calculated one from the Open Quantum Materials Database"}, "ground_state": {"method": "r²SCAN", "program": "dft", "energy_above_hull_meV_per_atom": 18, "magnetic_order": "none"}, "notes_on_the_results": {"notes": ["The plasma frequency is 6.27 eV in the ab plane and 5.69 along c, with a root mean square of 6.08. On their own k-mesh, these sums have 0.47 states per eV and atom at the Fermi level.", "The resistivity times λ is 9.95 × 10⁻¹⁶ Ω m² in the ab plane and 13.9 along c, with a harmonic mean of 11.0."]}, "run_times": {"this_property": ["r²SCAN single point with band energies, 4 runs (5 atoms, 512 k-points): from 12 s (bands at 89 k-points) to 19 s (bands at 320 k-points) on 4 vCPUs (AMD EPYC), summing to 65 s.", "r²SCAN single point with band energies (5 atoms, 512 k-points, bands at 444 k-points): 7 s on 16 vCPUs (AMD EPYC).", "BoltzTraP2, band interpolation and Boltzmann transport, 3 runs (5 atoms, 5 bands): from 9 s (180 irreducible k-points) to 10 s (89 irreducible k-points) on 4 vCPUs (AMD EPYC), summing to 28 s.", "Together these used 8.1 vCPU-minutes."]}}